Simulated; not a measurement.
{"formula": "Sr2MnIrO6", "space_group": "I4/m", "property": "band gap", "method": {"name": "HSE06, without phonons or spin–orbit coupling", "program": "dft", "known_error": "In our tests on 44 magnetic insulators of 3d metals, HSE06 missed the measured gap, mostly an edge of absorption, by 0.7 eV on average, and was usually too wide."}, "notes": ["Whether the gap is direct is judged in the zone of the magnetic cell, which is twice as large as the crystal's primitive cell and folds its bands.", "HSE06 with spin–orbit coupling isn't set up here for magnets.", "Spin–orbit coupling, which is left out, may change this gap.", "An atomic sphere holds only a third to three quarters of a 4d or 5d ion's spin.", "The remaining notes are on the crystal's structure and ground state.", "The magnetic orders were compared without spin–orbit coupling, which is strong on Ir, and can change which is lowest.", "r²SCAN+U can choose the wrong magnetic order, or give one to a crystal that really has none."], "caution": "Some of these results are doubtful; see the notes after them.", "values": {"band_gap_eV": 0.82, "gap_type": "indirect", "least_direct_gap_eV": 1.04, "band_gap_with_spin_orbit_eV": null, "sizes_of_the_largest_moments_within_atomic_spheres_μB": {"Mn": 3.3, "Ir": 0.9, "O": 0.21}}, "structure": {"cell": {"a": 5.408, "c": 8.318}, "sites": [["Sr", "4d", 0, 0.5, 0.25], ["Mn", "2a", 0, 0, 0], ["Ir", "2b", 0, 0, 0.5], ["O", "4e", 0, 0, 0.2664], ["O", "8h", 0.1954, 0.2981, 0]], "relaxed_in": "r²SCAN+U (U = 1.7 eV on Mn)", "starting_structure": "a calculated one from the Alexandria database"}, "ground_state": {"method": "r²SCAN+U", "program": "dft", "energy_above_hull_meV_per_atom": 19, "band_gap_eV": 0.0, "band_gap_with_spin_orbit_eV": 0.0, "magnetic_order": "antiferromagnetic", "kind_of_order_is_decided_in_this_method": false}, "notes_on_the_results": {"notes": ["HSE06 can hold up moments and open a false gap in a compound of a 4d or 5d metal that is really a metal, as many ruthenates and molybdates are.", "The structure was relaxed as a metal's, since r²SCAN+U leaves it no gap.", "The remaining notes are on the crystal's structure and ground state.", "The Mn and Ir ions lie on a symmetry axis and, by a rough count from the net moment, may have their d level partly filled. Uniform strains that split it led to no clearly lower state, but no run started from a Jahn–Teller distortion that alternates from ion to ion. So r²SCAN+U could have missed a gap that needs such a distortion, or an order of the orbitals or charges.", "The crystal comes out as a metal with its U, which suits insulators: a U favours moments, and an order of charges or orbitals that would open a gap can be missed."]}, "run_times": {"this_property": ["HSE06 single point with band energies, 3 runs (20 atoms, 64 k-points, spin-polarised): from 65 s (bands at 3 k-points) to 1.7 min (bands at 4 k-points) on 16 vCPUs (AMD EPYC), summing to 4.0 min.", "PBEsol+U single point, 6 runs (20 atoms, 18 k-points, spin-polarised): 8 to 13 s each on 4 vCPUs (AMD EPYC), summing to 65 s.", "PBEsol+U search for the lowest filling of the orbitals (20 atoms, 18 k-points, spin-polarised, light settings): 3.3 min on 4 vCPUs (AMD EPYC).", "Together these used 82 vCPU-minutes."]}}